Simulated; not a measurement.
{"formula": "RbSr2PuBr8", "space_group": "P2/m", "property": "refractive index and optical absorption", "method": {"name": "r²SCAN+rVV10 by independent particles, moved to HSE06's gap, without excitons, local fields, phonons or spin–orbit coupling", "program": "dft", "known_error": "We have no test on magnets, and in our tests on 54 other crystals with direct gaps over 1.2 eV, it missed the refractive index measured below the gap by 3% on average."}, "notes": ["Spin–orbit coupling, which is left out, splits a partly filled f shell, and may change the gap and this spectrum markedly.", "The onsets share the error of HSE06's gap. We have no test on such magnets, and in our tests on four magnetic dioxides of actinides HSE06 missed the measured gap by 0.3 eV on average.", "Coordinates of k are in the reciprocal axes of the conventional cell.", "The remaining notes are on the crystal's structure and ground state.", "A partly filled 5f shell has several states in r²SCAN, and a calculation can end in one that is up to 0.1 eV per atom above the lowest, with another gap and another ranking of the magnetic orders.", "r²SCAN puts the filled 5f levels of plutonium too high and the empty ones too low, so the real gap may be much wider than r²SCAN's, as it was by 1.5 to 2 eV in our tests of three dioxides.", "With spin–orbit coupling a gap in r²SCAN+rVV10 is usually too narrow, so it needn't be nearer the real one than the gap without.", "r²SCAN+rVV10 can choose the wrong magnetic order, or give one to a crystal that really has none."], "caution": "Some of these results are doubtful; see the notes after them.", "structure": {"cell": {"a": 6.87, "b": 9.471, "c": 6.982, "beta": 90.03}, "sites": [["Rb", "1a", 0, 0, 0], ["Sr", "2l", 0.5, 0.2473, 0.5], ["Pu", "1b", 0, 0.5, 0], ["Br", "2m", 0.2547, 0, 0.6115], ["Br", "2n", 0.2456, 0.5, 0.6569], ["Br", "4o", 0.2504, 0.2828, 0.1429]], "relaxed_in": "r²SCAN+rVV10", "starting_structure": "a calculated one from the Alexandria database"}, "values": {"refractive_index_at_long_wavelengths": 1.67, "electronic_permittivity": 2.78, "refractive_index_at_589_nm": 1.69, "refractive_index_at_589_nm_by_polarisation": {"at 15° from c": 1.67, "at 15° from a": 1.69, "along b": 1.71}, "birefringence_at_long_wavelengths": 0.03, "birefringence_at_589_nm": 0.032, "abbe_number": 44, "onset_of_direct_absorption_at_1_per_μm_eV": 5.0, "onset_above_band_gap_eV": 1.58, "onset_of_direct_absorption_at_10_per_μm_eV": 5.94, "direct_absorption_at_589_nm_per_μm": 0, "efficiency_of_an_ideal_solar_cell_0.5_μm_thick_by_direct_absorption_percent": 0.1}, "ground_state": {"method": "r²SCAN+rVV10", "program": "dft", "energy_above_hull_meV_per_atom": 85, "magnetic_order": "ferromagnetic", "kind_of_order_is_decided_in_this_method": false}, "notes_on_the_results": {"notes": ["Every transition is moved up by 2.35 eV, which makes the least direct gap 3.46 eV, as in HSE06. The band gap in HSE06 is 3.43 eV, and without phonons nothing is absorbed between the two.", "The transition across r²SCAN+rVV10's least direct gap, at the zone-boundary point k = (0.5, 0.5, 0), is forbidden or nearly so: its Kane energy 2|p|²/m is under 0.01 eV. No transition at that point up to 3.0 eV higher has a mean Kane energy of 1 eV.", "Direct absorption that is under 1 per μm, but can still matter in a thick piece, begins at the least direct gap of 3.46 eV.", "Some polarisation reaches 1 per μm at 4.17 eV, but from 4.19 to 4.97 eV none does, and only at 5.07 eV do they all. The first polarisation lies at 36° from c and the last along c, 34° apart. In between, the strongest absorption falls back to 0.00 per μm, at 4.48 eV.", "Up to 10 eV, the mean ε₂, smoothed by 0.1 eV, has peaks of 0.62 at 6.2 eV and 0.88 at 6.9 eV.", "The shift exceeds the gap that it corrects, so the strength of the absorption near the edge is uncertain. Where that absorption is strong, the index is uncertain too, even at long wavelengths. In a magnet one shift for all transitions is crude, and those within an ion's own shell, which colour many such crystals, are missing. With Pu, spin–orbit coupling could lower the edge by anything from almost nothing to about 1.2 eV, and no value from this spectrum is corrected for that. If p, d or f levels of Pu form a band edge, spin–orbit coupling mixes them, which can brighten a weak or forbidden transition, though not one that parity forbids, and can shrink the spread between polarisations. r²SCAN+rVV10 misplaces the f levels of Pu, so the transitions from or to them are unreliable.", "A weaker band lies below the main absorption, and the onset at 1 per μm may be either's.", "The remaining notes are on the crystal's structure and ground state.", "The ground state's moments on plutonium are the spins alone, without the orbital moments that spin–orbit coupling brings. The real moments on plutonium, and their order, may be quite different, or they may vanish.", "The magnetic order is undecided, since the lowest states are too close to rank with confidence."]}, "run_times": {"this_property": ["HSE06 single point with band energies (12 atoms, 3×3×3 k-mesh, bands at 7 k-points, spin-polarised): 9.4 min on 16 vCPUs (Intel Xeon).", "HSE06 single point with band energies (12 atoms, 3×3×3 k-mesh, bands at 7 k-points, spin-polarised): 4.0 min on 32 vCPUs (AMD EPYC).", "PBEsol+U single point, 3 runs (12 atoms, 8 k-points, spin-polarised): 20 to 73 s each on 4 vCPUs (Intel Xeon), summing to 2.1 min.", "PBEsol+U search for the lowest filling of the orbitals (12 atoms, 8 k-points, spin-polarised, light settings): 2.2 min on 4 vCPUs (Intel Xeon).", "r²SCAN+rVV10 single point with independent-particle optics, 2 runs (12 atoms, 96 k-points, spin-polarised): 79 s (1 k-point for the optics, 43 empty bands) and 4.1 min (99 empty bands, k·p interpolation between the k-points) on 16 vCPUs (AMD EPYC).", "Together these used 6.4 vCPU-hours."]}}